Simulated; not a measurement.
{"formula": "Ca2CuUS5", "space_group": "Cmc2_1", "property": "effective masses", "method": {"name": "r²SCAN without spin–orbit coupling or phonons, as the bare bands' conductivity masses, averaged over each edge's carriers at 300 K", "program": "The DFT code and BoltzTraP2 26.3.1"}, "notes": ["A carrier's mass is the harmonic mean over directions.", "The distance to the next band is the least at one k-point, among the states within 0.1 eV of the edge.", "The moments are held in their order, which a real crystal may have lost at 300 K. Another order, even of nearly the same energy, can halve or double a heavy mass.", "In reality an actinide's 5f bands are much changed by spin–orbit coupling and by correlation, which are left out, so the figures for any edge that is made of them are only a rough guide.", "The remaining notes are on the crystal's structure and ground state.", "A partly filled 5f shell has several states in r²SCAN, and a calculation can end in one that is up to 0.1 eV per atom above the lowest, with another gap and another ranking of the magnetic orders.", "The ground state's moments on uranium are the spins alone, without the orbital moments that spin–orbit coupling brings. The real moments on uranium, and their order, may be quite different, or they may vanish.", "r²SCAN puts the filled 5f levels of uranium too high and the empty ones too low, so the real gap may be much wider than r²SCAN's.", "With spin–orbit coupling a gap in r²SCAN is usually too narrow, so it needn't be nearer the real one than the gap without.", "r²SCAN can choose the wrong magnetic order, or give one to a crystal that really has none."], "caution": "Some of these results are doubtful; see the notes after them.", "values": {"electron_mass_mₑ": 13, "electron_masses_by_direction_mₑ": {"along c": 10, "along a": 11, "along b": 24}, "electron_density_of_states_mass_mₑ": 6.7, "effective_density_of_conduction_states_at_300_K_per_cm3": 4.4e+20, "distance_to_the_next_conduction_band_of_its_spin_eV": 0.0, "hole_mass_mₑ": 1.7, "hole_masses_by_direction_mₑ": {"along c": 1.1, "along a": 1.3, "along b": 19}, "hole_density_of_states_mass_mₑ": 2.3, "effective_density_of_valence_states_at_300_K_per_cm3": 8.6e+19, "distance_to_the_next_valence_band_of_its_spin_eV": 0.0}, "structure": {"cell": {"a": 3.978, "b": 16.036, "c": 13.15}, "sites": [["Ca", "4a", 0, 0.0832, 0], ["Ca", "4a", 0, 0.0902, 0.2947], ["Cu", "4a", 0, 0.4184, 0.2464], ["U", "4a", 0, 0.214, 0.6344], ["S", "4a", 0, 0.0549, 0.6535], ["S", "4a", 0, 0.2728, 0.0016], ["S", "4a", 0, 0.2775, 0.2696], ["S", "4a", 0, 0.3758, 0.6451], ["S", "4a", 0, 0.4986, 0.3908]], "relaxed_in": "r²SCAN", "starting_structure": "a calculated one from the Alexandria database"}, "ground_state": {"method": "r²SCAN", "program": "dft", "energy_above_hull_meV_per_atom": 46, "magnetic_order": "antiferromagnetic"}, "notes_on_the_results": {"notes": ["The gap of these bands, 0.63 eV, is well under HSE06's, 1.55, so their edges may be other states than the real ones, or have other shapes.", "The magnetic cell is twice as large as the crystal's primitive cell. That folds the bands, so the next band can be the same one, brought from another wavevector.", "The remaining notes are on the crystal's structure and ground state.", "The ground state's band edges weren't searched for again with spin–orbit coupling, so its gap with that may be too wide."], "on_the_method": {"known_error": "We have no test on magnets or on bands as narrow as its electrons', whose masses depend strongly on the functional, and whose real carriers often hop as small polarons."}}, "run_times": {"this_property": ["r²SCAN single point with band energies, 8 runs (36 atoms, 72 k-points, spin-polarised): from 2.5 min (bands at 32 k-points) to 14 min (bands at 211 k-points) on 16 vCPUs, summing to 62 min.", "BoltzTraP2, band interpolation and Boltzmann transport (36 atoms, 24 bands, 500 irreducible k-points): 14 s on 4 vCPUs (AMD EPYC).", "Together these used 17 vCPU-hours."]}}